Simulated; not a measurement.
{"subject": "Segregation of N to the coincidence interface of Ru(0001) with Ti(0001)", "series": ["Guests at the coincidence interface of Ru(0001) with Ti(0001), in which the guest changes", "N at the interfaces of Ru (hcp), in which the other material or the faces that meet changes"], "method": "Plane-wave PAW r²SCAN, at a cutoff of 510 eV, with no spin–orbit coupling, zero-point energy or entropy. The periodic cell has 148 sites and one guest for every 1.01 nm² of the interface, 10.8 Å from its images. Its size is fixed, and its second interface, whose atoms are held, is 12.8 Å away across the Ru. The learned potential PET-MAD proposed forms at the interface from 72 starts. r²SCAN relaxed 7 of those forms, mostly the likeliest to be lowest. The perfect crystal, in a cell of 96 sites, was searched likewise. The starts had the guest both on sites and in holes, and an atom that it replaces goes to the perfect crystal. A guest beside a vacancy wasn't tried, and a large one may lie lower there. Nor was it tried on the sites of the Ti or inside that, where it may lie lower. Relaxations ran to 0.015 eV/Å, looser than the program's default, on 4 k-points with a Gaussian smearing of 0.25 eV. Each energy is a single point on 25 k-points, at a smearing of 0.15 eV, with a search for lower electronic states, extrapolated to no smearing. In those the program solves a few k-points and interpolates to the rest, which isn't its default, and the search's trials take a coarser mesh. The other cells' meshes are about as dense. The other methods are such single points on r²SCAN's lowest structures, scaled to their own volume of Ru: PBEsol (480 eV, lengths × 0.9954) and RPBE (480 eV, lengths × 1.0116). Neighbours are an element's atoms up to 1.25 times as far as its nearest. A Bader charge is left out where the program warned that the basins are ill-defined. A segregation energy is a form's energy less that of the guest's lowest form in the perfect crystal, so a negative one means that the interface binds it. Whether the guest would dissolve or precipitate isn't tested.", "known_errors": "In our tests on 6 cases at interfaces, twice the area moved the lowest segregation energy by 0.04 eV on average (8% of the mean size, and at most 0.11 eV), and the change in the work of separation by 0.07 eV on average (8% of the mean size, and at most 0.18 eV). Harder searches on other potentials found a form over 0.05 eV lower, in the bulk or at the interface, in none of 20 random cases, and on the faces in 4 of 20. None of those tests had a compound wire or SiO2. ", "lab_check": "Too few measurements could be compared to pass or fail our segregation energies at interfaces. Against the only one, a loosely measured enthalpy at Al's interface with Al₂O₃, r²SCAN bound the guest too weakly, by 57% of the measured size.", "clean_interface": {"method": "r²SCAN", "surface_cells_of_wire_and_partner": [16, 13], "angle_between_their_shortest_lattice_vectors_deg": 13.9, "wire_strain_percent": 0, "partner_principal_strains_percent": [2.2, 2.2], "wire_thickness_A": 12.8, "partner_thickness_A": 9.0, "wire_atoms_in_a_full_layer": 16, "wire_atoms_added_at_the_interface": 0, "wires_outer_layers": [{"atoms": 16, "spacing_from_the_partners_first_layer_A": 2.14}], "pairs_across_the_interface": {"Ru-Ti": {"shortest_A": 2.32, "within_3.67_A": {"pairs_per_nm2": 53.3, "mean_A": 2.91}}}, "work_of_separation_J_m2": 5.01, "work_of_parting_one_layer_within_the_wire_J_m2": 4.37, "found_by": "learned potentials' searches over translations and the number of the wire's atoms, with the lowest forms relaxed in r²SCAN. The orientation and termination were chosen, and the interface was kept sharp."}, "in_the_perfect_crystal": [{"form": "interstitial", "r²SCAN": {"nearest_site_of_the_clean_cell_A": 1.89, "guest_to_neighbours_A": {"Ru": [2.0, 2.01, 2.01, 2.01, 2.01, 2.01]}, "guest_Voronoi_volume_A3": 8.1, "largest_move_of_the_host_A": 0.12, "guest_Bader_charge_e": -1.13}}, {"form": "interstitial", "r²SCAN": {"nearest_site_of_the_clean_cell_A": 1.5, "guest_to_neighbours_A": {"Ru": [1.84, 1.87, 1.87, 1.87]}, "guest_Voronoi_volume_A3": 9.5, "largest_move_of_the_host_A": 0.33, "guest_Bader_charge_e": -0.99, "above_the_lowest_eV": 0.19}}], "at_the_interface": [{"form": "interstitial, 1.2 Å from the plane, towards the Ti", "such_places_per_nm2": 2.96, "r²SCAN": {"nearest_site_of_the_clean_cell_A": 1.59, "guest_to_neighbours_A": {"Ti": [1.9, 1.92, 1.93, 2.09], "Ru": [2.22]}, "guest_Voronoi_volume_A3": 10.2, "largest_move_of_the_host_A": 0.32, "segregation_energy_eV": -3.92}}, {"form": "interstitial, 1.6 Å from the plane, towards the Ti", "such_places_per_nm2": 2.96, "r²SCAN": {"nearest_site_of_the_clean_cell_A": 1.63, "guest_to_neighbours_A": {"Ti": [1.87, 1.89, 1.92, 1.94]}, "guest_Voronoi_volume_A3": 10.9, "largest_move_of_the_host_A": 0.31, "segregation_energy_eV": -3.79}}, {"form": "interstitial, 1.2 Å from the plane, towards the Ti", "such_places_per_nm2": 2.96, "r²SCAN": {"nearest_site_of_the_clean_cell_A": 1.51, "guest_to_neighbours_A": {"Ti": [1.95, 1.97, 2.11, 2.11, 2.18], "Ru": [2.3]}, "guest_Voronoi_volume_A3": 9.4, "largest_move_of_the_host_A": 0.61, "segregation_energy_eV": -3.77}}, {"form": "interstitial, 1.6 Å from the plane, towards the Ti", "such_places_per_nm2": 2.96, "r²SCAN": {"nearest_site_of_the_clean_cell_A": 1.48, "guest_to_neighbours_A": {"Ti": [1.88, 1.89, 1.9, 1.94]}, "guest_Voronoi_volume_A3": 10.8, "largest_move_of_the_host_A": 0.46, "segregation_energy_eV": -3.72}}, {"form": "interstitial, on the plane", "such_places_per_nm2": 2.96, "r²SCAN": {"nearest_site_of_the_clean_cell_A": 1.86, "guest_to_neighbours_A": {"Ti": [2.0, 2.02, 2.08], "Ru": [2.01, 2.03, 2.07]}, "guest_Voronoi_volume_A3": 8.5, "largest_move_of_the_host_A": 0.19, "segregation_energy_eV": -3.28}}, {"form": "interstitial, on the plane", "such_places_per_nm2": 2.96, "r²SCAN": {"nearest_site_of_the_clean_cell_A": 1.43, "guest_to_neighbours_A": {"Ti": [1.95, 2.06, 2.12], "Ru": [1.98, 2.05, 2.1]}, "guest_Voronoi_volume_A3": 8.6, "largest_move_of_the_host_A": 0.52, "segregation_energy_eV": -2.91}}], "lowest_form": {"segregation_energy_eV": {"r²SCAN": -3.92, "PBEsol": -3.72, "RPBE": -3.58}, "agreement": "The methods agree on the sign. In r²SCAN, PBEsol and RPBE the interface binds the guest. They span 0.34 eV, or 9% of the largest."}, "cohesion": {"method": "The cell is parted between its two materials by 13 Å of vacuum, with a dipole correction, and relaxed. The change in the work of separation is the guest's energy on the faces less that in its lowest form at the interface (Rice and Wang's measure), so a positive one strengthens it and a negative one embrittles it. This is ideal brittle parting, with no plasticity, and it matters only as far as the guest gathers there. r²SCAN relaxed 4 of the potential's forms on the faces. The two materials stay joined at the cell's second interface.", "lab_check": "This sort missed its lab check, of the sign of a guest's effect on adhesion. With the guest in the lowest form that counted on either face, r²SCAN (in some cases r²SCAN+rVV10) had the right sign in 12 of 13 cases where it lowers a measured adhesion, and in 6 of 11 where it raises one (3 of 11 before we found values on oxides' faces unsound, and stopped counting them). With the guest kept on the wire's face those were 9 of 13 and 9 of 11. Most of the measurements are loose, and a bare face can be far more reactive than a real one.", "doubts": ["Some of these results are doubtful; see the notes after them."], "with_the_guest_on_the_face_of_the_wire": {"form": "added, 1.0 Å beyond the outermost plane of the face of Ru", "r²SCAN": {"guest_to_neighbours_A": {"Ru": [1.92, 1.92, 1.92]}, "largest_move_of_the_host_A": 0.11, "guest_Bader_charge_e": -0.93, "change_in_work_function_eV": 0.07, "segregation_energy_eV": -3.15}, "change_in_work_of_separation_eV_per_guest": {"r²SCAN": 0.77, "PBEsol": 0.65, "RPBE": 0.52}, "at_this_coverage": {"r²SCAN": {"J_m2": 0.12, "percent_of_the_clean_work": 2.4}}, "agreement": "The methods agree on the sign. In r²SCAN, PBEsol and RPBE it raises the work of this parting, which isn't the easiest. They span 0.25 eV, or 32% of the largest."}, "with_the_guest_on_the_face_of_the_other_material": {"form": "added, 0.4 Å beyond the outermost plane of the face of Ti", "r²SCAN": {"guest_to_neighbours_A": {"Ti": [1.89, 1.89, 1.89]}, "largest_move_of_the_host_A": 0.19, "change_in_work_function_eV": -0.04, "segregation_energy_eV": -5.04}, "change_in_work_of_separation_eV_per_guest": {"r²SCAN": -1.12, "PBEsol": -1.22, "RPBE": -1.23}, "at_this_coverage": {"r²SCAN": {"J_m2": -0.18, "percent_of_the_clean_work": -3.5}}, "agreement": "The methods agree on the sign. In r²SCAN, PBEsol and RPBE it lowers the work of separation of the interface. They span 0.11 eV, or 9% of the largest."}, "notes_on_the_results": {"doubts": ["In r²SCAN, PBEsol and RPBE, on the faces, the cell without the guest is magnetic, and the guest can change its moments.", "The clean Ru parts more easily within itself, so this isn't where the joint would break, and its own atoms may also gain by staying on the other face."]}}, "structure": {"about": "The lowest form at the interface, relaxed in r²SCAN, in Å, from the guest outwards. The interface is normal to z.", "cell": [[10.817, 0.0, 0.0], [-5.408, 9.368, 0.0], [-5.408, 3.123, 21.861]], "atoms": "N 0.00 0.00 0.00; Ti 1.41 1.27 -0.09; Ti -1.86 0.48 -0.06; Ti 0.17 -1.91 -0.17; Ti -0.01 -0.08 2.09; Ru -0.13 0.24 -2.21; Ru 1.28 -2.11 -2.28; Ru 2.54 0.27 -2.27; Ru -1.51 -2.07 -2.27; Ti 3.29 -0.96 -0.11; Ti -0.92 3.43 -0.10; Ru 1.15 2.60 -2.26; Ti -2.68 -2.50 -0.10; Ru -2.94 0.26 -2.23; Ti 0.73 2.84 2.27; Ru -1.55 2.53 -2.24; Ti 2.90 0.66 2.26; Ti 2.00 -2.23 2.24; Ti -2.16 2.12 2.26; Ti -0.94 -2.99 2.19; Ti -2.99 -0.83 2.24; Ti 2.38 -3.74 -0.09; Ti 1.90 4.05 -0.11; Ti -3.69 2.67 -0.08; Ru 1.18 -0.52 -4.38; Ti 4.28 1.76 -0.09; Ti -4.62 -0.35 -0.10; Ru -1.54 -0.50 -4.38; Ru -0.18 1.81 -4.38; Ti 1.16 1.08 4.51; Ti -1.69 0.36 4.48; Ti 0.31 -1.80 4.46; Ru -0.08 -4.37 -2.31; Ru 3.90 -2.14 -2.23; Ru 3.82 2.66 -2.23; Ru -0.17 -2.85 -4.43; Ru 2.53 1.83 -4.40; Ru -4.32 2.60 -2.32; Ru -2.89 1.81 -4.42; Ti 4.91 -1.52 2.19; Ti -1.35 4.99 2.18; Ti -5.00 1.38 2.18; Ru 5.17 0.26 -2.25; Ti -0.94 3.32 4.50; Ti 3.26 -1.06 4.52; Ru 2.57 -4.54 -2.28; Ti -2.58 -2.54 4.53; Ru 2.55 -2.89 -4.43; Ru 3.87 -0.54 -4.40; Ru -2.87 -2.85 -4.40; Ru -4.25 -0.52 -4.40; Ti 5.30 -3.13 -0.11; Ti 2.01 3.96 4.51; Ti -3.80 2.53 4.48; Ti -4.26 4.26 2.16; Ti 2.41 -3.93 4.47; Ti -4.66 -0.33 4.51; Ru -0.17 0.27 -6.51; Ti -0.03 -0.31 6.79; Ru 1.19 -2.07 -6.52; Ru 1.18 -5.21 -4.43; Ru -1.52 -5.19 -4.42; Ru 2.53 0.26 -6.51; Ru -1.53 -2.06 -6.52; Ru 1.17 2.61 -6.51; Ru -2.88 0.26 -6.51; Ru -1.52 2.60 -6.52; Ru 5.28 -4.47 -2.23; Ru 6.59 -2.08 -2.27; Ti 0.59 2.80 6.79; Ti -2.16 1.92 6.78; Ru -5.61 1.82 -4.42; Ru 5.24 -2.88 -4.39; Ti 2.97 0.71 6.79; Ti 2.10 -2.24 6.78; Ti -2.98 -0.93 6.80; Ti -0.92 -3.11 6.81; Ti -6.09 4.61 -0.10; Ti 5.32 -3.22 4.51; Ru 3.89 -2.08 -6.51; Ru 3.91 -5.23 -4.42; Ru -0.17 -4.41 -6.53; Ru 3.87 2.61 -6.52; Ti 6.97 -3.69 2.19; Ru -4.23 2.60 -6.53; Ti -6.67 1.84 4.49; Ru 2.54 -4.42 -6.53; Ti -7.20 3.49 2.20; Ru 5.22 0.26 -6.52; Ti -1.40 4.97 6.81; Ti -4.98 1.35 6.81; Ti 4.98 -1.53 6.80; Ti -3.89 -3.71 6.80; Ru 1.17 -0.51 -8.67; Ti -5.92 4.68 4.46; Ru -1.52 -0.51 -8.66; Ru -0.18 1.83 -8.67; Ti -4.23 4.19 6.73; Ru -0.21 0.39 8.99; Ru -0.17 -2.86 -8.67; Ru 2.53 1.83 -8.67; Ru 1.10 -2.06 8.93; Ru -1.55 -1.98 8.90; Ru -2.87 1.84 -8.67; Ru 2.45 0.21 8.99; Ru 7.99 -4.38 -2.24; Ru -2.91 0.34 8.91; Ru 1.28 2.60 8.99; Ru -1.50 2.69 8.93; Ru 5.24 -4.42 -6.52; Ru 2.52 -2.85 -8.67; Ru 6.61 -5.20 -4.40; Ru 6.59 -2.08 -6.52; Ru 3.88 -0.50 -8.67; Ru 3.84 -2.11 8.91; Ru -4.24 -2.06 8.95; Ru 1.18 -5.19 -8.67; Ru -0.11 4.95 8.90; Ru -4.23 2.66 8.92; Ru 5.24 1.84 -8.67; Ru 5.22 -2.85 -8.65; Ti -7.24 3.53 6.78; Ru -5.64 0.24 8.90; Ru -2.91 4.96 8.92; Ru -0.18 0.28 -10.78; Ru 3.87 -5.19 -8.67; Ru 6.59 -0.50 -8.65; Ru 1.15 -2.07 -10.79; Ru -1.54 -2.08 -10.76; Ru 2.53 0.28 -10.78; Ru -2.86 0.29 -10.75; Ru 1.17 2.62 -10.78; Ru 7.94 -4.41 -6.51; Ru -1.52 2.64 -10.79; Ru -6.90 2.57 8.93; Ru 3.86 -2.05 -10.75; Ru -5.57 4.95 8.92; Ru -0.19 -4.42 -10.79; Ru 3.89 2.60 -10.79; Ru -4.21 2.62 -10.79; Ru 2.52 -4.39 -10.79; Ru 5.25 0.28 -10.76; Ru 6.58 -5.20 -8.66; Ru 7.94 -2.86 -8.65; Ru 5.22 -4.39 -10.76; Ru 6.58 -2.06 -10.74; Ru -8.23 4.97 8.91; Ru 9.29 -5.20 -8.67; Ru 7.93 -4.43 -10.75"}, "run_times": ["relaxations with the learned potential PET-MAD, which propose the guest's sites, 3 runs (96 to 148 atoms): 95 to 347 s each on 16 vCPUs (AMD EPYC, Intel Xeon).", "r²SCAN relaxation, 17 runs (96 to 149 atoms): 80 to 1,750 s each on 8 vCPUs (AMD EPYC, Intel Xeon).", "r²SCAN single point, with a search for lower electronic states, in the DFT code, 3 runs (96 to 97 atoms): 664 to 996 s each on 8 vCPUs (AMD EPYC).", "PBEsol stresses of the perfect crystal, for its lattice, in the DFT code (2 atoms): 13 s on 16 vCPUs (AMD EPYC).", "PBEsol single point, with a search for lower electronic states, in the DFT code, 2 runs (96 to 97 atoms): 510 to 578 s each on 8 vCPUs (AMD EPYC).", "RPBE stresses of the perfect crystal, for its lattice, in the DFT code (2 atoms): 13 s on 16 vCPUs (AMD EPYC).", "RPBE single point, with a search for lower electronic states, in the DFT code, 2 runs (96 to 97 atoms): 440 to 588 s each on 8 vCPUs (AMD EPYC).", "r²SCAN single point, with a search for lower electronic states, in the DFT code, in which at least one calculation stopped for want of memory (148 atoms): 3,566 s on 16 vCPUs (Intel Xeon).", "r²SCAN single point, with a search for lower electronic states, in the DFT code, 11 runs (148 to 149 atoms): 53 to 113 s each on one H200.", "PBEsol single point, with a search for lower electronic states, in the DFT code, 5 runs (148 to 149 atoms): 38 to 63 s each on one H200.", "RPBE single point, with a search for lower electronic states, in the DFT code, 5 runs (148 to 149 atoms): 35 to 68 s each on one H200.", "r²SCAN relaxation, 7 runs (148 to 149 atoms): 28 to 52 s each on one H200."]}